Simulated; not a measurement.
{"formula": "Ru3Pt", "space_group": "P-6m2", "property": "orbital make-up of the electronic states", "method": {"name": "r²SCAN, with Löwdin's projections of the states", "program": "our DFT code", "known_error": "In our tests on 61 crystals, our DFT code and VASP agreed within 0.05 eV on a centre and 1 point on a share nine times in ten, but another choice of orbitals often changes a share by 10 to 60% of itself, and typically moves a centre by 0.1 eV, or by 0.3 for an early metal's d and 0.7 for a metal's p."}, "notes": ["Our DFT code projects the states on free atoms' orbitals, made orthogonal by Löwdin's method, and our own script averages over energy, so counts and shares are approximate.", "A shell's centre is the mean energy of the middle 80% of its filled states, over all its element's atoms, and its marks are the means around their 10% and 90% points. Its count includes its share of the bonds, so a formally empty shell has one too.", "Energies are from the Fermi level, and states are counted down to −12 eV. A shell may have gaps between its marks, so its centre is a mean and needn't be a level. Weight in a distant band can pull a mark far out, and the centre too.", "Densities of states are of both spins, and are converged to about 5%, except beside narrow peaks and in dips. Those at the Fermi level are averaged over about 0.1 eV, so beside a steep edge they take in its tail.", "The rest of the states lies in shells that aren't named, such as most elements' outer s, or in no orbital, as between the atoms. Most metals' empty p shells aren't projected on, so their neighbours' counts and shares take in part of that weight.", "These states are calculated without spin–orbit coupling, which would split Pt 5d."], "structure": {"cell": {"a": 2.722, "c": 8.71}, "sites": [["Ru", "1a", 0, 0, 0], ["Ru", "2h", "1/3", "2/3", 0.237], ["Pt", "1b", 0, 0, 0.5]], "relaxed_in": "r²SCAN", "starting_structure": "a calculated one from the Alexandria database"}, "values": {"filled_shells": {"Ru 4d": {"electrons_per_atom": 7.1, "centre_eV": -3.33, "lower_mark_eV": -5.9, "upper_mark_eV": -0.9}, "Pt 5d": {"electrons_per_atom": 8.8, "centre_eV": -4.0, "lower_mark_eV": -6.5, "upper_mark_eV": -1.1}}, "states_at_the_fermi_level_per_eV_per_atom": 0.76, "mean_states_per_eV_per_atom_in_ranges_from_the_fermi_level": {"−1.5 to 0 eV": 0.93, "−0.3 to 0 eV": 0.82, "0 to 0.3 eV": 0.77, "0 to 1.5 eV": 1.24}, "shares_at_the_fermi_level_percent": {"Ru 4d": 66, "Pt 5d": 27, "the rest": 7}, "states_at_the_fermi_level_per_eV_per_atom_of_its_element": {"Ru 4d": 0.67, "Pt 5d": 0.82}}, "ground_state": {"method": "r²SCAN", "program": "our DFT code", "energy_above_hull_meV_per_atom": 22, "magnetic_order": "none"}, "notes_on_the_results": {"notes": ["Within 1.5 eV of the Fermi level the density of states, per eV and atom and averaged over about 0.1 eV, is highest (1.63) at +1.10 eV. Within 1.5 eV of the Fermi level it is lowest (0.74) at +0.10 eV."]}, "run_times": {"this_property": ["Our DFT code, r²SCAN single point with density of states (4 atoms, 900 k-points, 6,272-point k-mesh for the density of states): 15 s on 4 vCPUs (AMD EPYC)."]}}